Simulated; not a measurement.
{"series": "On chlorides, heavier halides and chlorinated surfaces, a metal atom takes 2 OCH₃ in exchange for the surface's halide", "what_changes": "the surface", "about": "These values are gathered from the members' own records, and the series may have further members that aren't given here. A pair of members is compared in the methods that have both. The methods disagree on it if two put it in opposite orders, each by more than any stated margin, and it's otherwise too close to tell if one is within that margin. Signs are counted likewise. A percentage is null where the mean size is within the margin. Agreement between methods doesn't show that they're right.", "quantities": [{"quantity": "the energy to take up the last ligand from its acid, in eV", "methods_and_checks": ["A model of a step in thermal atomic layer etching. Materials and reagents are varied systematically, so this pair needn't be a known or workable etch. Each value is the energy of its equation's right side less the left, so a large positive one is a very unfavourable step. What isn't in square brackets is a gas. Each gas is the one written molecule, though some would condense or form dimers, as those of Al and Ga do strongly. Plane-wave PAW DFT, with no zero-point terms. Learned potentials proposed the structures, r²SCAN+rVV10 converged them, and any other method is a single point on those. RPBE has no dispersion term, so can put a state that dispersion binds, as it does a large adsorbed molecule, far too high. This sort missed our check against the temperatures at which chlorosilanes and TiCl₄ begin to etch fluoride powders, which tests only an order. Over 17 cases, the energy of an atom's whole removal from one flat face in r²SCAN+rVV10 put 28 of 38 like pairs (74%) in the measured order, where the mark was 75% and chance gives 50%. Those cases rest on seven slabs, and no other ligand or sort of surface was tested. With two or more ligands on the atom, one search alone can miss a far lower form. "], "members": [{"member": "CoCl₂(10-14)", "note": "[Co with 1 OCH₃] + CH₃OH → [Co with 2 OCH₃] + HCl. HSE06-D3(BJ) and ωB97M-V are less sure here.", "r²SCAN+rVV10": 0.4, "HSE06-D3(BJ)": 0.52, "rev-vdW-DF2": 0.29, "RPBE": 0.47, "ωB97M-V": 0.42}, {"member": "CoCl₂(10-14) with one added CoCl₂ unit", "note": "[Co with 1 OCH₃] + CH₃OH → [Co with 2 OCH₃] + HCl. It starts from a rebuilt surface, 0.15 eV below the prepared one in r²SCAN+rVV10, in which the Co atom has moved 2.9 Å and has 4 Cl as neighbours. With 2 OCH₃, a form with a ligand on a neighbouring atom may lie lower. HSE06-D3(BJ), RPBE and rev-vdW-DF2 are less sure here.", "r²SCAN+rVV10": 0.39, "HSE06-D3(BJ)": 0.47, "rev-vdW-DF2": 0.39, "RPBE": 0.54}, {"member": "CuCl₂(001)", "note": "[Cu with 1 OCH₃] + CH₃OH → [Cu with 2 OCH₃] + HCl. With 2 OCH₃, 1 OCH₃ lies under the surface, and no way there was calculated. So that state's energy isn't that of binding on top. HSE06-D3(BJ), RPBE and rev-vdW-DF2 are less sure here.", "r²SCAN+rVV10": 0.48, "HSE06-D3(BJ)": 0.67, "rev-vdW-DF2": 0.46, "RPBE": 0.44}, {"member": "GaN(0001), with three Cl for every four top Ga atoms", "note": "[Ga with 1 OCH₃] + CH₃OH → [Ga with 2 OCH₃] + HCl. With 1 OCH₃, 3 of the surface's own Cl have gone to new sites, and that state's energy includes this, on which the methods can differ much. With 2 OCH₃, 2 of the surface's own Cl have gone to new sites, and that state's energy includes this, on which the methods can differ much. With 2 OCH₃, a ligand is mainly bonded to a neighbouring Ga atom. Its own record lists a doubt.", "r²SCAN+rVV10": 0.19, "HSE06-D3(BJ)": 0.35, "rev-vdW-DF2": 0.17, "RPBE": 0.39, "ωB97M-V": 0.22}, {"member": "LaCl₃(10-10)", "note": "[La with 1 OCH₃] + CH₃OH → [La with 2 OCH₃] + HCl.", "r²SCAN+rVV10": 0.46, "HSE06-D3(BJ)": 0.61, "rev-vdW-DF2": 0.41, "RPBE": 0.68, "ωB97M-V": 0.46}, {"member": "MgCl₂(10-14)", "note": "[Mg with 1 OCH₃] + CH₃OH → [Mg with 2 OCH₃] + HCl. With 2 OCH₃, 1 OCH₃ lies under the surface, and no way there was calculated. So that state's energy isn't that of binding on top.", "r²SCAN+rVV10": 0.26, "HSE06-D3(BJ)": 0.39, "rev-vdW-DF2": 0.23, "RPBE": 0.55, "ωB97M-V": 0.24}, {"member": "MnCl₂(10-14)", "note": "[Mn with 1 OCH₃] + CH₃OH → [Mn with 2 OCH₃] + HCl.", "r²SCAN+rVV10": 0.51, "HSE06-D3(BJ)": 0.6, "rev-vdW-DF2": 0.46, "RPBE": 0.62, "ωB97M-V": 0.52}, {"member": "NiCl₂(10-14)", "note": "[Ni with 1 OCH₃] + CH₃OH → [Ni with 2 OCH₃] + HCl. HSE06-D3(BJ) and rev-vdW-DF2 are less sure here.", "r²SCAN+rVV10": 0.47, "HSE06-D3(BJ)": 0.59, "rev-vdW-DF2": 0.51, "RPBE": 0.74, "ωB97M-V": 0.45}, {"member": "NiCl₂(10-14) with one added NiCl₂ unit", "note": "[Ni with 1 OCH₃] + CH₃OH → [Ni with 2 OCH₃] + HCl. It starts from a rebuilt surface, 0.07 eV below the prepared one in r²SCAN+rVV10, in which the Ni atom has moved 2.9 Å and has 4 Cl as neighbours. With 2 OCH₃, a form with a ligand on a neighbouring atom may lie lower. RPBE and rev-vdW-DF2 are less sure here.", "r²SCAN+rVV10": 0.3, "HSE06-D3(BJ)": 0.44, "rev-vdW-DF2": 0.27, "RPBE": 0.46}, {"member": "chlorinated monoclinic HfO₂(-111), with 9.2 Cl per nm²", "note": "[Hf with 1 OCH₃] + CH₃OH → [Hf with 2 OCH₃] + HCl. It starts from a rebuilt surface, 0.76 eV below the prepared one in r²SCAN+rVV10, in which the Hf atom has already come out onto the surface, 3.2 Å from its site, and has 5 Cl and 1 O as neighbours. Some O and Cl have also changed sites. With 2 OCH₃, 1 of the surface's own O has changed site. That state's energy includes this, on which the methods can differ much. With 2 OCH₃, the Hf atom has moved 4.6 Å from its place in the rebuilt surface. Its own record lists a doubt.", "r²SCAN+rVV10": -0.17, "HSE06-D3(BJ)": 0.01, "rev-vdW-DF2": -0.12, "RPBE": 0.29, "ωB97M-V": -0.12}, {"member": "α-PdCl₂(110)", "note": "[Pd with 1 OCH₃] + CH₃OH → [Pd with 2 OCH₃] + HCl.", "r²SCAN+rVV10": 0.71, "HSE06-D3(BJ)": 0.9, "rev-vdW-DF2": 0.7, "RPBE": 0.8}, {"member": "δ-ZnCl₂(100)", "note": "[Zn with 1 OCH₃] + CH₃OH → [Zn with 2 OCH₃] + HCl.", "r²SCAN+rVV10": 0.6, "HSE06-D3(BJ)": 0.67, "rev-vdW-DF2": 0.54, "RPBE": 0.7, "ωB97M-V": 0.56}], "agreement": {"margin": 0.03, "all methods but RPBE": {"on_each_member's_sign": {"agree": 11, "disagree": 0, "too_close_to_tell": 1}, "on_each_pair's_order": {"agree": 52, "disagree": 3, "too_close_to_tell": 11}}, "all methods": {"on_each_member's_sign": {"agree": 11, "disagree": 1}, "on_each_pair's_order": {"agree": 44, "disagree": 11, "too_close_to_tell": 11}}, "HSE06-D3(BJ) against r²SCAN+rVV10": {"on_each_member's_sign": {"agree": 11, "disagree": 0, "too_close_to_tell": 1}, "on_each_pair's_order": {"agree": 57, "disagree": 0, "too_close_to_tell": 9}, "mean_difference": 0.135, "mean_absolute_difference_as_percent_of_the_mean_size": 32.8, "mean_absolute_difference_in_changes_between_members_as_percent_of_their_mean_size": 19.9}, "rev-vdW-DF2 against r²SCAN+rVV10": {"on_each_member's_sign": {"agree": 12, "disagree": 0}, "on_each_pair's_order": {"agree": 57, "disagree": 1, "too_close_to_tell": 8}, "mean_difference": -0.0242, "mean_absolute_difference_as_percent_of_the_mean_size": 9.5, "mean_absolute_difference_in_changes_between_members_as_percent_of_their_mean_size": 19.9}, "ωB97M-V against r²SCAN+rVV10": {"on_each_member's_sign": {"agree": 8, "disagree": 0}, "on_each_pair's_order": {"agree": 25, "disagree": 0, "too_close_to_tell": 3}, "mean_difference": 0.00375, "mean_absolute_difference_as_percent_of_the_mean_size": 6.2, "mean_absolute_difference_in_changes_between_members_as_percent_of_their_mean_size": 13.2}, "RPBE against r²SCAN+rVV10": {"on_each_member's_sign": {"agree": 11, "disagree": 1}, "on_each_pair's_order": {"agree": 49, "disagree": 7, "too_close_to_tell": 10}, "mean_difference": 0.173, "mean_absolute_difference_as_percent_of_the_mean_size": 43.7, "mean_absolute_difference_in_changes_between_members_as_percent_of_their_mean_size": 58.9}}}, {"quantity": "the energy for the atom to leave with its ligands, in eV", "methods_and_checks": ["A model of a step in thermal atomic layer etching. Materials and reagents are varied systematically, so this pair needn't be a known or workable etch. Each value is the energy of its equation's right side less the left, so a large positive one is a very unfavourable step. What isn't in square brackets is a gas. Each gas is the one written molecule, though some would condense or form dimers, as those of Al and Ga do strongly. Plane-wave PAW DFT, with no zero-point terms. Learned potentials proposed the structures, r²SCAN+rVV10 converged them, and any other method is a single point on those. RPBE has no dispersion term, so can put a state that dispersion binds, as it does a large adsorbed molecule, far too high. This sort missed our check against the temperatures at which chlorosilanes and TiCl₄ begin to etch fluoride powders, which tests only an order. Over 17 cases, the energy of an atom's whole removal from one flat face in r²SCAN+rVV10 put 28 of 38 like pairs (74%) in the measured order, where the mark was 75% and chance gives 50%. Those cases rest on seven slabs, and no other ligand or sort of surface was tested. With two or more ligands on the atom, one search alone can miss a far lower form. "], "members": [{"member": "CoCl₂(10-14)", "note": "[Co with 2 OCH₃] → [vacancy] + Co(OCH₃)₂. HSE06-D3(BJ) is less sure here.", "r²SCAN+rVV10": 3.47, "HSE06-D3(BJ)": 3.64, "rev-vdW-DF2": 2.6, "RPBE": 1.14, "ωB97M-V": 3.96}, {"member": "CoCl₂(10-14) with one added CoCl₂ unit", "note": "[Co with 2 OCH₃] → [vacancy] + Co(OCH₃)₂. It starts from a rebuilt surface, 0.15 eV below the prepared one in r²SCAN+rVV10, in which the Co atom has moved 2.9 Å and has 4 Cl as neighbours. With 2 OCH₃, a form with a ligand on a neighbouring atom may lie lower. HSE06-D3(BJ), RPBE and rev-vdW-DF2 are less sure here.", "r²SCAN+rVV10": 2.3, "HSE06-D3(BJ)": 2.2, "rev-vdW-DF2": 1.87, "RPBE": 0.6}, {"member": "CuCl₂(001)", "note": "[Cu with 2 OCH₃] → [vacancy] + Cu(OCH₃)₂. With 2 OCH₃, 1 OCH₃ lies under the surface, and no way there was calculated. So that state's energy isn't that of binding on top. HSE06-D3(BJ), RPBE and rev-vdW-DF2 are less sure here.", "r²SCAN+rVV10": 4.17, "HSE06-D3(BJ)": 4.22, "rev-vdW-DF2": 3.29, "RPBE": 1.71}, {"member": "LaCl₃(10-10)", "note": "[La with 2 OCH₃] → [vacancy] + LaCl(OCH₃)₂.", "r²SCAN+rVV10": 5.01, "HSE06-D3(BJ)": 4.99, "rev-vdW-DF2": 4.51, "RPBE": 1.9, "ωB97M-V": 5.49}, {"member": "MgCl₂(10-14)", "note": "[Mg with 2 OCH₃] → [vacancy] + Mg(OCH₃)₂. With 2 OCH₃, 1 OCH₃ lies under the surface, and no way there was calculated. So that state's energy isn't that of binding on top.", "r²SCAN+rVV10": 4.67, "HSE06-D3(BJ)": 4.6, "rev-vdW-DF2": 4.29, "RPBE": 2.86, "ωB97M-V": 4.69}, {"member": "MnCl₂(10-14)", "note": "[Mn with 2 OCH₃] → [vacancy] + Mn(OCH₃)₂.", "r²SCAN+rVV10": 3.61, "HSE06-D3(BJ)": 3.75, "rev-vdW-DF2": 2.95, "RPBE": 1.52, "ωB97M-V": 4.02}, {"member": "NiCl₂(10-14)", "note": "[Ni with 2 OCH₃] → [vacancy] + Ni(OCH₃)₂. HSE06-D3(BJ) and rev-vdW-DF2 are less sure here.", "r²SCAN+rVV10": 4.05, "HSE06-D3(BJ)": 3.82, "rev-vdW-DF2": 2.95, "RPBE": 1.29, "ωB97M-V": 4.31}, {"member": "NiCl₂(10-14) with one added NiCl₂ unit", "note": "[Ni with 2 OCH₃] → [vacancy] + Ni(OCH₃)₂. It starts from a rebuilt surface, 0.07 eV below the prepared one in r²SCAN+rVV10, in which the Ni atom has moved 2.9 Å and has 4 Cl as neighbours. With 2 OCH₃, a form with a ligand on a neighbouring atom may lie lower. rev-vdW-DF2 is less sure here.", "r²SCAN+rVV10": 2.38, "HSE06-D3(BJ)": 2.19, "rev-vdW-DF2": 1.66, "RPBE": 0.49, "ωB97M-V": 2.5}, {"member": "chlorinated monoclinic HfO₂(-111), with 9.2 Cl per nm²", "note": "[Hf with 2 OCH₃] → [vacancy] + HfCl₂(OCH₃)₂. It starts from a rebuilt surface, 0.76 eV below the prepared one in r²SCAN+rVV10, in which the Hf atom has already come out onto the surface, 3.2 Å from its site, and has 5 Cl and 1 O as neighbours. Some O and Cl have also changed sites. With 2 OCH₃, 1 of the surface's own O has changed site. That state's energy includes this, on which the methods can differ much. With 2 OCH₃, the Hf atom has moved 4.6 Å from its place in the rebuilt surface. Around the vacancy, 1 of the surface's own O has changed site. That state's energy includes this, on which the methods can differ much. Its own record lists a doubt.", "r²SCAN+rVV10": 2.93, "HSE06-D3(BJ)": 2.98, "rev-vdW-DF2": 2.39, "ωB97M-V": 3.08}, {"member": "α-PdCl₂(110)", "note": "[Pd with 2 OCH₃] → [vacancy] + Pd(OCH₃)₂. The Pd ion's spin changes, on which methods differ much. In r²SCAN+rVV10 the vacancy can heal by 1.3 eV.", "r²SCAN+rVV10": 5.21, "HSE06-D3(BJ)": 5.33, "rev-vdW-DF2": 4.47, "RPBE": 2.0}, {"member": "δ-ZnCl₂(100)", "note": "[Zn with 2 OCH₃] → [vacancy] + Zn(OCH₃)₂. In r²SCAN+rVV10 the vacancy can heal by 0.8 eV.", "r²SCAN+rVV10": 3.51, "HSE06-D3(BJ)": 3.49, "rev-vdW-DF2": 3.03, "RPBE": 1.77, "ωB97M-V": 3.56}]}, {"quantity": "the energy of the whole removal from this site, in eV", "methods_and_checks": ["A model of a step in thermal atomic layer etching. Materials and reagents are varied systematically, so this pair needn't be a known or workable etch. Each value is the energy of its equation's right side less the left, so a large positive one is a very unfavourable step. What isn't in square brackets is a gas. Each gas is the one written molecule, though some would condense or form dimers, as those of Al and Ga do strongly. Plane-wave PAW DFT, with no zero-point terms. Learned potentials proposed the structures, r²SCAN+rVV10 converged them, and any other method is a single point on those. RPBE has no dispersion term, so can put a state that dispersion binds, as it does a large adsorbed molecule, far too high. This sort missed our check against the temperatures at which chlorosilanes and TiCl₄ begin to etch fluoride powders, which tests only an order. Over 17 cases, the energy of an atom's whole removal from one flat face in r²SCAN+rVV10 put 28 of 38 like pairs (74%) in the measured order, where the mark was 75% and chance gives 50%. Those cases rest on seven slabs, and no other ligand or sort of surface was tested. With two or more ligands on the atom, one search alone can miss a far lower form. "], "members": [{"member": "CoCl₂(10-14)", "note": "[surface] + 2 CH₃OH → [vacancy] + Co(OCH₃)₂ + 2 HCl. HSE06-D3(BJ) is less sure here.", "r²SCAN+rVV10": 4.29, "HSE06-D3(BJ)": 4.7, "rev-vdW-DF2": 3.33, "RPBE": 2.27, "ωB97M-V": 4.76}, {"member": "CoCl₂(10-14) with one added CoCl₂ unit", "note": "[surface] + 2 CH₃OH → [vacancy] + Co(OCH₃)₂ + 2 HCl. It starts from a rebuilt surface, 0.15 eV below the prepared one in r²SCAN+rVV10, in which the Co atom has moved 2.9 Å and has 4 Cl as neighbours. HSE06-D3(BJ), RPBE and rev-vdW-DF2 are less sure here.", "r²SCAN+rVV10": 3.0, "HSE06-D3(BJ)": 3.05, "rev-vdW-DF2": 2.65, "RPBE": 1.76, "ωB97M-V": 2.98}, {"member": "CuCl₂(001)", "note": "[surface] + 2 CH₃OH → [vacancy] + Cu(OCH₃)₂ + 2 HCl. HSE06-D3(BJ), RPBE and rev-vdW-DF2 are less sure here.", "r²SCAN+rVV10": 4.92, "HSE06-D3(BJ)": 5.3, "rev-vdW-DF2": 4.0, "RPBE": 2.59}, {"member": "LaCl₃(10-10)", "note": "[surface] + 2 CH₃OH → [vacancy] + LaCl(OCH₃)₂ + 2 HCl.", "r²SCAN+rVV10": 5.97, "HSE06-D3(BJ)": 6.19, "rev-vdW-DF2": 5.36, "RPBE": 3.19, "ωB97M-V": 6.47}, {"member": "MgCl₂(10-14)", "note": "[surface] + 2 CH₃OH → [vacancy] + Mg(OCH₃)₂ + 2 HCl.", "r²SCAN+rVV10": 5.15, "HSE06-D3(BJ)": 5.31, "rev-vdW-DF2": 4.69, "RPBE": 3.77, "ωB97M-V": 5.15}, {"member": "MnCl₂(10-14)", "note": "[surface] + 2 CH₃OH → [vacancy] + Mn(OCH₃)₂ + 2 HCl.", "r²SCAN+rVV10": 4.58, "HSE06-D3(BJ)": 4.93, "rev-vdW-DF2": 3.83, "RPBE": 2.76, "ωB97M-V": 5.01}, {"member": "NiCl₂(10-14)", "note": "[surface] + 2 CH₃OH → [vacancy] + Ni(OCH₃)₂ + 2 HCl.", "r²SCAN+rVV10": 4.83, "HSE06-D3(BJ)": 4.86, "rev-vdW-DF2": 3.84, "RPBE": 2.66, "ωB97M-V": 5.05}, {"member": "NiCl₂(10-14) with one added NiCl₂ unit", "note": "[surface] + 2 CH₃OH → [vacancy] + Ni(OCH₃)₂ + 2 HCl. It starts from a rebuilt surface, 0.07 eV below the prepared one in r²SCAN+rVV10, in which the Ni atom has moved 2.9 Å and has 4 Cl as neighbours. RPBE and rev-vdW-DF2 are less sure here.", "r²SCAN+rVV10": 2.95, "HSE06-D3(BJ)": 3.0, "rev-vdW-DF2": 2.12, "RPBE": 1.4, "ωB97M-V": 3.08}, {"member": "chlorinated monoclinic HfO₂(-111), with 9.2 Cl per nm²", "note": "[surface] + 2 CH₃OH → [vacancy] + HfCl₂(OCH₃)₂ + 2 HCl. It starts from a rebuilt surface, 0.76 eV below the prepared one in r²SCAN+rVV10, in which the Hf atom has already come out onto the surface, 3.2 Å from its site, and has 5 Cl and 1 O as neighbours. Some O and Cl have also changed sites. Around the vacancy, 1 of the surface's own O has changed site. That state's energy includes this, on which the methods can differ much. Its own record lists a doubt.", "r²SCAN+rVV10": 2.52, "HSE06-D3(BJ)": 2.83, "rev-vdW-DF2": 2.02, "ωB97M-V": 2.71}, {"member": "α-PdCl₂(110)", "note": "[surface] + 2 CH₃OH → [vacancy] + Pd(OCH₃)₂ + 2 HCl. The Pd ion's spin changes, on which methods differ much. In r²SCAN+rVV10 the vacancy can heal by 1.3 eV.", "r²SCAN+rVV10": 6.49, "HSE06-D3(BJ)": 7.0, "rev-vdW-DF2": 5.73, "RPBE": 3.55}, {"member": "δ-ZnCl₂(100)", "note": "[surface] + 2 CH₃OH → [vacancy] + Zn(OCH₃)₂ + 2 HCl. In r²SCAN+rVV10 the vacancy can heal by 0.8 eV.", "r²SCAN+rVV10": 4.67, "HSE06-D3(BJ)": 4.84, "rev-vdW-DF2": 4.15, "RPBE": 3.22, "ωB97M-V": 4.7}]}, {"quantity": "the energy of the whole removal from the bulk crystal, in eV", "methods_and_checks": ["A model of a step in thermal atomic layer etching. Materials and reagents are varied systematically, so this pair needn't be a known or workable etch. Each value is the energy of its equation's right side less the left, so a large positive one is a very unfavourable step. What isn't in square brackets is a gas. Each gas is the one written molecule, though some would condense or form dimers, as those of Al and Ga do strongly. Plane-wave PAW DFT, with no zero-point terms. Learned potentials proposed the structures, r²SCAN+rVV10 converged them, and any other method is a single point on those. RPBE has no dispersion term, so can put a state that dispersion binds, as it does a large adsorbed molecule, far too high. This sort missed our check against the temperatures at which chlorosilanes and TiCl₄ begin to etch fluoride powders, which tests only an order. Over 17 cases, the energy of an atom's whole removal from one flat face in r²SCAN+rVV10 put 28 of 38 like pairs (74%) in the measured order, where the mark was 75% and chance gives 50%. Those cases rest on seven slabs, and no other ligand or sort of surface was tested. With two or more ligands on the atom, one search alone can miss a far lower form. "], "members": [{"member": "CoCl₂(10-14)", "note": "[Co's share of the crystal] + 2 CH₃OH → Co(OCH₃)₂ + 2 HCl. It doesn't depend on the face.", "r²SCAN+rVV10": 3.74, "HSE06-D3(BJ)": 4.02, "rev-vdW-DF2": 3.1, "RPBE": 2.16, "ωB97M-V": 4.03}, {"member": "CoCl₂(10-14) with one added CoCl₂ unit", "note": "[Co's share of the crystal] + 2 CH₃OH → Co(OCH₃)₂ + 2 HCl. It doesn't depend on the face.", "r²SCAN+rVV10": 3.74, "HSE06-D3(BJ)": 4.02, "rev-vdW-DF2": 3.1, "RPBE": 2.16, "ωB97M-V": 4.03}, {"member": "CuCl₂(001)", "note": "[Cu's share of the crystal] + 2 CH₃OH → Cu(OCH₃)₂ + 2 HCl. It doesn't depend on the face.", "r²SCAN+rVV10": 3.37, "HSE06-D3(BJ)": 3.7, "rev-vdW-DF2": 2.78, "RPBE": 1.87}, {"member": "LaCl₃(10-10)", "note": "[La's share of the crystal] + 2 CH₃OH → LaCl(OCH₃)₂ + 2 HCl. It doesn't depend on the face.", "r²SCAN+rVV10": 4.53, "HSE06-D3(BJ)": 4.75, "rev-vdW-DF2": 4.04, "RPBE": 2.47, "ωB97M-V": 4.82}, {"member": "MgCl₂(10-14)", "note": "[Mg's share of the crystal] + 2 CH₃OH → Mg(OCH₃)₂ + 2 HCl. It doesn't depend on the face.", "r²SCAN+rVV10": 4.47, "HSE06-D3(BJ)": 4.61, "rev-vdW-DF2": 4.04, "RPBE": 3.31, "ωB97M-V": 4.46}, {"member": "MnCl₂(10-14)", "note": "[Mn's share of the crystal] + 2 CH₃OH → Mn(OCH₃)₂ + 2 HCl. It doesn't depend on the face.", "r²SCAN+rVV10": 4.06, "HSE06-D3(BJ)": 4.33, "rev-vdW-DF2": 3.42, "RPBE": 2.55, "ωB97M-V": 4.39}, {"member": "NiCl₂(10-14)", "note": "[Ni's share of the crystal] + 2 CH₃OH → Ni(OCH₃)₂ + 2 HCl. It doesn't depend on the face.", "r²SCAN+rVV10": 4.02, "HSE06-D3(BJ)": 4.12, "rev-vdW-DF2": 3.12, "RPBE": 2.16, "ωB97M-V": 4.2}, {"member": "NiCl₂(10-14) with one added NiCl₂ unit", "note": "[Ni's share of the crystal] + 2 CH₃OH → Ni(OCH₃)₂ + 2 HCl. It doesn't depend on the face.", "r²SCAN+rVV10": 4.02, "HSE06-D3(BJ)": 4.12, "rev-vdW-DF2": 3.12, "RPBE": 2.16, "ωB97M-V": 4.2}, {"member": "α-PdCl₂(110)", "note": "[Pd's share of the crystal] + 2 CH₃OH → Pd(OCH₃)₂ + 2 HCl. The Pd ion's spin changes, on which methods differ much. It doesn't depend on the face.", "r²SCAN+rVV10": 4.2, "HSE06-D3(BJ)": 4.46, "rev-vdW-DF2": 3.8, "RPBE": 2.65}, {"member": "δ-ZnCl₂(100)", "note": "[Zn's share of the crystal] + 2 CH₃OH → Zn(OCH₃)₂ + 2 HCl. It doesn't depend on the face.", "r²SCAN+rVV10": 3.7, "HSE06-D3(BJ)": 3.84, "rev-vdW-DF2": 3.23, "RPBE": 2.49, "ωB97M-V": 3.74}], "agreement": {"margin": 0.03, "all methods but RPBE": {"on_each_member's_sign": {"agree": 10, "disagree": 0}, "on_each_pair's_order": {"agree": 34, "disagree": 4, "too_close_to_tell": 7}}, "all methods": {"on_each_member's_sign": {"agree": 10, "disagree": 0}, "on_each_pair's_order": {"agree": 31, "disagree": 7, "too_close_to_tell": 7}}, "HSE06-D3(BJ) against r²SCAN+rVV10": {"on_each_member's_sign": {"agree": 10, "disagree": 0}, "on_each_pair's_order": {"agree": 43, "disagree": 0, "too_close_to_tell": 2}, "mean_difference": 0.212, "mean_absolute_difference_as_percent_of_the_mean_size": 5.3, "mean_absolute_difference_in_changes_between_members_as_percent_of_their_mean_size": 23.4}, "rev-vdW-DF2 against r²SCAN+rVV10": {"on_each_member's_sign": {"agree": 10, "disagree": 0}, "on_each_pair's_order": {"agree": 34, "disagree": 4, "too_close_to_tell": 7}, "mean_difference": -0.61, "mean_absolute_difference_as_percent_of_the_mean_size": 15.3, "mean_absolute_difference_in_changes_between_members_as_percent_of_their_mean_size": 47.9}, "ωB97M-V against r²SCAN+rVV10": {"on_each_member's_sign": {"agree": 8, "disagree": 0}, "on_each_pair's_order": {"agree": 26, "disagree": 0, "too_close_to_tell": 2}, "mean_difference": 0.199, "mean_absolute_difference_as_percent_of_the_mean_size": 5.0, "mean_absolute_difference_in_changes_between_members_as_percent_of_their_mean_size": 39.1}, "RPBE against r²SCAN+rVV10": {"on_each_member's_sign": {"agree": 10, "disagree": 0}, "on_each_pair's_order": {"agree": 31, "disagree": 7, "too_close_to_tell": 7}, "mean_difference": -1.59, "mean_absolute_difference_as_percent_of_the_mean_size": 39.8, "mean_absolute_difference_in_changes_between_members_as_percent_of_their_mean_size": 77.0}}}]}